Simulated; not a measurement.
{"formula": "C19H16N2O", "space_group": "P-1", "property": "effective masses", "method": {"name": "r²SCAN+rVV10 without spin–orbit coupling or phonons, as the bare bands' conductivity masses, averaged over each edge's carriers at 300 K", "program": "The DFT code and BoltzTraP2 26.3.1"}, "notes": ["A carrier's mass is the harmonic mean over directions.", "The distance to the next band is the least at one k-point, among the states within 0.1 eV of the edge.", "A density-of-states mass gives the effective density of states at 300 K, and can lie under the conductivity mass where a band isn't parabolic.", "Values are capped at 50 mₑ. A heavier mass is only rough, and the interpolation's noise can make it far too light.", "Coordinates of k are in the reciprocal axes of the conventional cell.", "The remaining notes are on the crystal's structure and ground state.", "In a crystal of molecules, the gap in r²SCAN+rVV10 was typically 35 to 45% narrower than by G₀W₀ in our tests."], "values": {"electron_mass_mₑ": 9.8, "electron_masses_by_direction_mₑ": {"at 16° from the normal to the bc plane": 5.1, "at 12° from the normal to the ac plane": 17, "at 18° from c": 20}, "electron_density_of_states_mass_mₑ": 8.2, "effective_density_of_conduction_states_at_300_K_per_cm3": 5.9e+20, "conduction_bottom_at": "zone-boundary point k = (0.5, −0.5, 0.5)", "distance_to_the_next_conduction_band_eV": 0.0, "hole_mass_mₑ": 6.2, "hole_masses_by_direction_mₑ": {"at 2° from c": 2.4, "at 18° from [110]": 19, "at 11° from [1−10]": "over 50"}, "hole_density_of_states_mass_mₑ": 7.4, "effective_density_of_valence_states_at_300_K_per_cm3": 5.1e+20, "valence_top_at": "zone-boundary point k = (0.5, 0, −0.5)", "distance_to_the_next_valence_band_eV": 0.08}, "structure": {"cell": {"a": 7.893, "b": 8.667, "c": 10.871, "alpha": 107.45, "beta": 93.32, "gamma": 93.97}, "sites": [["C", "2i", 0.0346, 0.4219, 0.1157], ["C", "2i", 0.0485, 0.6309, 0.3723], ["C", "2i", 0.0475, 0.7059, 0.5053], ["C", "2i", 0.1109, 0.3921, 0.718], ["C", "2i", 0.114, 0.2474, 0.4308], ["C", "2i", 0.1158, 0.2515, 0.7681], ["C", "2i", 0.1866, 0.4862, 0.1793], ["C", "2i", 0.1985, 0.5818, 0.3145], ["C", "2i", 0.1861, 0.0976, 0.4532], ["C", "2i", 0.2038, 0.7359, 0.5798], ["C", "2i", 0.2074, 0.8913, 0.9733], ["C", "2i", 0.2475, 0.046, 0.0586], ["C", "2i", 0.2782, 0.6033, 0.8869], ["C", "2i", 0.2971, 0.7635, 0.987], ["C", "2i", 0.3527, 0.6153, 0.3915], ["C", "2i", 0.3543, 0.693, 0.5233], ["C", "2i", 0.3736, 0.0732, 0.159], ["C", "2i", 0.4248, 0.791, 0.0878], ["C", "2i", 0.461, 0.9453, 0.1747], ["H", "2i", 0.0199, 0.339, 0.0184], ["H", "2i", 0.088, 0.2249, 0.3267], ["H", "2i", 0.0944, -0.0086, 0.416], ["H", "2i", 0.1121, 0.8735, 0.8933], ["H", "2i", 0.1833, 0.1459, 0.0439], ["H", "2i", 0.2065, 0.7961, 0.6831], ["H", "2i", 0.2105, 0.3516, 0.4632], ["H", "2i", 0.2192, 0.1129, 0.5553], ["H", "2i", 0.226, 0.3985, 0.6682], ["H", "2i", 0.3024, 0.4559, 0.1322], ["H", "2i", 0.3009, 0.0707, 0.4026], ["H", "2i", 0.4052, 0.1959, 0.2232], ["H", "2i", 0.4683, 0.5775, 0.3466], ["H", "2i", 0.4741, 0.7188, 0.5828], ["H", "2i", 0.4395, 0.0338, 0.7476], ["H", "2i", 0.4956, 0.6914, 0.0963], ["O", "2i", 0.4014, 0.5272, 0.8514], ["N", "2i", 0.1112, 0.1406, 0.8062], ["N", "2i", 0.1173, 0.5408, 0.8272]], "relaxed_in": "r²SCAN+rVV10", "starting_structure": "a measured one from the Crystallography Open Database"}, "ground_state": {"method": "r²SCAN+rVV10", "program": "dft", "energy_above_hull_meV_per_atom": 200, "magnetic_order": "none"}, "notes_on_the_results": {"notes": ["Holes, whose edge lies at the zone-boundary point k = (0.5, 0, −0.5): 2.36 mₑ at 2° from c, 19.2 at 18° from [110] and 190 at 11° from [1−10], with a harmonic mean of 6.24. Their density-of-states mass, with all bands and valleys, is 7.44 mₑ. At the edge's own wavevector, the next band lies 0.29 eV lower. Among the states within 0.1 eV of the edge, that vertical distance falls to about 0.08 eV.", "The remaining notes are on the crystal's structure and ground state.", "Its volume ends 7% smaller than in the measured structure from which it began. The calculation leaves out thermal and zero-point expansion."], "on_the_method": {"known_error": "We have no test on crystals of molecules or on bands as narrow as its electrons' and holes', whose masses depend strongly on the functional, and whose real carriers often hop as small polarons."}}, "run_times": {"this_property": ["r²SCAN+rVV10 single point with band energies, 6 runs (76 atoms, 18 k-points): from 34 s (bands at 46 k-points) to 2.2 min (bands at 320 k-points) on 16 vCPUs (Intel Xeon), summing to 7.2 min.", "BoltzTraP2, band interpolation and Boltzmann transport (76 atoms, 5 bands, 388 irreducible k-points): 5 s on 4 vCPUs (AMD EPYC).", "Together these used 1.9 vCPU-hours."]}}